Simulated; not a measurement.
{"formula": "SrCa12", "space_group": "I4/mmm", "property": "electric field gradients and quadrupole couplings", "method": {"name": "r²SCAN", "program": "dft", "known_error": "In our tests on 74 crystals, 83 quadrupole couplings of various elements lay typically 10% from the measured ones, and within 25% four times in five, though small ones can be far off."}, "notes": ["The gradients are for atoms at rest. Vzz is the tensor's principal value of largest size. A coupling is the size of eQVzz/h, for the isotope's tabulated quadrupole moment Q (Stone, IAEA, INDC(NDS)-0833, 2021). A site's number counts its element's sites in the structure's order."], "caution": "Some of these results are doubtful; see the notes after them.", "structure": {"cell": {"a": 12.891, "c": 7.244}, "sites": [["Sr", "2a", 0, 0, 0], ["Ca", "8f", 0.25, 0.25, 0.25], ["Ca", "8i", 0.3557, 0, 0], ["Ca", "8j", 0.2858, 0.5, 0]], "relaxed_in": "r²SCAN", "starting_structure": "a calculated one from the Alexandria database"}, "values": {"sites": {"Sr": {"Vzz_1e21_V_per_m2": 1.25, "asymmetry": 0.0, "isotope": "87Sr", "quadrupole_coupling_size_MHz": 9.26, "highest_NQR_line_MHz": 1.54}, "Ca1": {"Vzz_1e21_V_per_m2": 0.64, "asymmetry": 0.34, "Vzz_axis": "at 54° to its shortest bond (to Ca)", "isotope": "43Ca", "quadrupole_coupling_size_MHz": 0.63, "highest_NQR_line_MHz": 0.133}, "Ca2": {"Vzz_1e21_V_per_m2": 1.13, "asymmetry": 0.16, "Vzz_axis": "at right angles to c (towards a neighbouring Ca)", "isotope": "43Ca", "quadrupole_coupling_size_MHz": 1.11, "highest_NQR_line_MHz": 0.237}, "Ca3": {"Vzz_1e21_V_per_m2": 0.83, "asymmetry": 0.58, "Vzz_axis": "along c", "isotope": "43Ca", "quadrupole_coupling_size_MHz": 0.819, "highest_NQR_line_MHz": 0.169}}}, "ground_state": {"method": "r²SCAN", "program": "dft", "energy_above_hull_meV_per_atom": 84, "magnetic_order": "none"}, "notes_on_the_results": {"notes": ["At Sr, a coarser mesh of k-points may change the gradient by up to a quarter, or by 0.04 × 10²¹ V/m² where it is small."]}, "run_times": {"this_property": ["r²SCAN single point with electric field gradients (13 atoms, 320 k-points): 10 s on 16 vCPUs (AMD EPYC).", "r²SCAN single point with electric field gradients (13 atoms, 160 k-points): 41 s on 4 vCPUs (Intel Xeon).", "Together these used 5.4 vCPU-minutes."]}}